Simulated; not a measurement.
{"material": "amorphous SiO₂/largely crystalline HfO₂ with an oxide layer of 75% Dy and 25% Ti", "family": "dipole layers between amorphous silica and largely crystalline hafnia", "design": {"dopant": "Dy", "codopant": "Ti", "share": 25}, "added_cations_1e14_per_cm2": {"Dy": 5.44, "Ti": 1.81}, "method": "Learned potentials made this structure. NEP89 quenched the two films, and PET-MAD relaxed them, and then, with every mass set to 25 u, melted the middle of the stack at 5000 K, held it at 3200 K for 4.5 ps, cooled it to 1400 K in 9 ps and then to 100 K, and relaxed it. r²SCAN in our DFT code at 500 eV (PAW, Γ point, dipole correction) then relaxed it for up to 12 steps, towards 0.12 eV/Å. Atoms tagged 0 stayed where the potentials put them, and those tagged 2 moved as one body. The undoped stacks' and crystalline oxides' values were calculated beforehand in our DFT code, with the same PAW files. A threshold shift is the vacuum step of a blank, which is the same stack with a layer of HfO₂, less this stack's. The learned potential is poor for open 4f shells, so it melted Y in place of Dy, and only the DFT relaxation tells the two apart. There Dy is trivalent, with its 4f electrons held in the core, so their levels are left out of the gap.", "check_against_measurements": "This method missed its check: for six elements, differences between mean shifts were 0.32 V off, where 0.25 was allowed and predicting no change gives 0.44. That supports a large change's direction, and not its size. The other quantities are unchecked. Measured with Dy alone, in other stacks: about −0.25 V from a 1 nm cap, of which an unknown share reached the interface (Van Elshocht et al., Journal of Vacuum Science and Technology B 27, 209, 2009). Measured with Ti alone, in other stacks: about +0.25 V for 1 nm of its oxide (Maeng et al., Applied Physics Letters 96, 082905, 2010).", "limits": "There is no silicon channel, gate metal or fixed charge, and the layer was put at the interface by hand. The potentials have no explicit long-range electrostatics. PET-MAD's energies favour large dipoles more than r²SCAN's do, so it probably exaggerates differences between layers. The slab's free faces can set its gap. The melt's height is fixed by an assumed volume for each oxide, which the added thickness mostly repeats.", "note": "This is one small glass. Its step scatters from glass to glass by 0.6 to 1.2 V, depending on the layer, so only the mean of many is a prediction. A state's shares are as our DFT code divides it among the atoms, and another division would give other shares.", "caution": "Some of these results are doubtful; see the notes after them.", "zero_of_the_shifts": "The blank only adds HfO₂ to HfO₂, which should shift nothing, yet its vacuum step lies 0.26 ± 0.05 V from that of the stack with no layer, for an unknown cause. So the zero of these shifts is unsure by about that much, and those from the blank were mostly more negative than the measured ones. This layer's mean shift is negative from the blank and positive from the stack with no layer, so the calculation doesn't show which way it moves a threshold.", "threshold_shift_of_all_cells_V": {"mean": -0.188, "standard_error": 0.069, "cells": 127, "mean_from_the_stack_with_no_layer": 0.077}, "r2SCAN": {"vacuum_step_hafnia_less_silica_eV": -1.915, "slab_gap_eV": 3.423, "highest_filled_state_shares": {"O": 0.93, "Si": 0.01, "Hf": 0.04, "Dy": 0.02, "Ti": 0.0}, "lowest_empty_state_shares": {"O": 0.18, "Si": 0.0, "Hf": 0.02, "Dy": 0.01, "Ti": 0.79}, "threshold_shift_V": 0.899, "largest_force_left_eV_per_angstrom": 0.073, "dopants": {"Dy": {"effective_coordination_number": 5.28, "oxygen_bond_angstrom": 2.259, "share_of_its_oxygens_on_Si": 0.54, "share_of_its_oxygens_on_Hf": 0.42}, "Ti": {"effective_coordination_number": 4.29, "oxygen_bond_angstrom": 1.869, "share_of_its_oxygens_on_Si": 0.33, "share_of_its_oxygens_on_Hf": 0.22}}, "Si_O_Si_bridges": 41, "oxygens_on_one_Si": 14, "O_O_bonds": 0}, "structure_from_the_learned_potentials": {"cell_angstrom": [10.5, 10.5, 29.0], "elements": "O Si O O O Si Si Si Si O O Si O O O O Si O O O O O O Si O Si O O O O O Si O O O O Si O O Si O O Si O Si Si O O O Si Si Si Si O Si Si O Si O O O Si Si O O O O O O O O O O Hf O O O Hf Hf Hf O O O Hf O O O O Hf Hf Hf Hf O Hf Hf O O O O O Hf Hf O O O Hf Hf Hf O O O O O O O Hf O O O O O O O Hf O O Hf Hf Hf O O Hf O O O O Hf O O O O O O Hf O O Dy Dy O Dy O Dy Dy Ti O O O O Ti O O O O Dy O", "tags": "100111011111110000011000110101110111101010111000010100011101000001110001222211122121211111112122112221212221222211121112211212122111221122112212111111111111111111111", "positions_angstrom": [[2.414, 10.442, 18.133], [4.524, 10.298, 5.766], [1.972, 4.996, 6.312], [5.12, 8.737, 9.693], [3.945, 1.649, 12.0], [6.03, 2.674, 15.121], [3.104, 3.962, 6.882], [3.45, 9.483, 13.161], [5.462, 8.47, 11.264], [0.743, 8.394, 10.354], [9.525, 2.415, 13.766], [1.237, 8.041, 11.856], [1.949, 3.621, 10.541], [7.567, 2.683, 10.011], [4.598, 0.019, 7.404], [3.506, 0.895, 5.102], [0.924, 6.164, 6.777], [7.426, 4.479, 6.159], [9.435, 8.549, 8.476], [3.462, 8.204, 14.13], [6.957, 8.414, 11.736], [1.912, 10.171, 6.707], [0.801, 6.593, 8.346], [9.848, 1.529, 6.11], [2.156, 9.36, 12.238], [3.611, 5.99, 11.964], [3.828, 8.836, 5.542], [7.965, 1.005, 12.028], [4.62, 3.964, 6.215], [3.429, 0.305, 14.178], [4.108, 5.086, 10.734], [10.33, 7.495, 9.358], [3.237, 8.404, 8.06], [5.942, 0.75, 10.391], [5.557, 2.285, 16.633], [5.192, 10.288, 18.092], [3.122, 7.689, 15.614], [7.57, 10.186, 7.359], [9.369, 2.871, 16.257], [2.565, 8.672, 6.586], [0.222, 7.828, 13.065], [9.697, 3.078, 6.516], [3.439, 1.829, 13.489], [9.576, 4.637, 12.118], [8.577, 5.796, 11.534], [2.15, 1.126, 5.985], [9.974, 0.565, 7.423], [9.91, 5.659, 6.393], [6.497, 2.114, 6.746], [3.341, 3.974, 9.842], [7.138, 0.727, 6.175], [7.508, 1.161, 10.496], [8.919, 4.444, 6.865], [8.658, 4.427, 8.483], [4.135, 9.626, 8.688], [7.354, 4.157, 9.406], [4.733, 7.153, 11.992], [4.422, 1.301, 10.48], [6.092, 4.233, 8.361], [4.782, 9.616, 12.288], [2.488, 2.455, 6.881], [8.942, 10.105, 8.241], [6.124, 3.7, 6.818], [1.508, 7.546, 6.103], [8.492, 1.073, 5.33], [7.326, 5.18, 10.663], [8.541, 0.245, 9.665], [9.411, 6.653, 10.412], [3.309, 4.565, 8.347], [6.03, 0.002, 5.23], [0.724, 1.404, 5.253], [4.318, 2.679, 9.7], [3.648, 2.733, 22.08], [5.398, 3.85, 22.361], [0.151, 5.26, 21.879], [5.391, 5.221, 23.83], [3.219, 5.051, 13.231], [6.952, 10.306, 19.737], [7.138, 5.313, 19.757], [7.151, 1.267, 23.47], [7.148, 0.01, 21.889], [1.556, 7.9, 16.072], [1.897, 10.471, 23.842], [5.774, 2.56, 18.667], [7.145, 7.984, 22.071], [6.081, 7.891, 15.939], [0.046, 9.467, 18.051], [3.623, 6.231, 15.884], [1.939, 8.463, 18.11], [3.731, 0.284, 19.805], [0.042, 5.415, 19.773], [1.872, 2.853, 18.616], [3.636, 5.261, 21.879], [9.008, 2.959, 18.191], [8.901, 3.849, 22.364], [8.894, 5.223, 23.831], [1.979, 1.478, 20.195], [5.352, 4.098, 20.123], [8.903, 10.471, 23.841], [5.398, 10.472, 23.844], [5.395, 9.102, 22.371], [3.779, 5.48, 19.51], [3.645, 0.009, 21.887], [1.922, 9.264, 20.222], [0.15, 2.734, 22.082], [3.641, 6.512, 23.465], [1.898, 3.851, 22.368], [0.39, 0.101, 19.78], [0.15, 0.011, 21.883], [0.144, 7.985, 22.074], [5.402, 2.414, 23.89], [1.89, 7.664, 23.894], [8.927, 4.024, 20.201], [3.409, 7.306, 18.816], [5.51, 1.314, 20.224], [3.649, 1.264, 23.47], [6.826, 4.011, 14.871], [8.713, 6.505, 19.488], [8.962, 9.634, 20.193], [1.901, 2.413, 23.898], [5.396, 7.661, 23.892], [3.222, 4.438, 17.967], [0.576, 7.053, 18.798], [7.143, 6.514, 23.46], [0.644, 4.375, 14.728], [7.141, 5.26, 21.875], [5.445, 8.171, 17.726], [8.896, 9.102, 22.367], [0.15, 1.262, 23.471], [10.493, 1.724, 18.688], [8.063, 6.293, 13.034], [9.161, 8.036, 18.181], [7.152, 2.735, 22.077], [8.891, 7.664, 23.891], [5.292, 9.222, 20.312], [1.916, 4.401, 20.178], [1.894, 9.102, 22.368], [3.644, 7.984, 22.08], [3.79, 2.002, 18.511], [0.194, 4.217, 18.22], [1.895, 5.222, 23.841], [8.899, 2.414, 23.897], [7.591, 1.498, 18.701], [0.144, 6.516, 23.464], [7.296, 8.784, 18.369], [0.151, 0.492, 15.125], [6.993, 7.987, 13.908], [1.175, 4.22, 12.416], [5.708, 6.42, 18.951], [3.773, 0.688, 16.612], [3.692, 8.816, 16.668], [10.322, 8.788, 14.96], [2.773, 4.362, 15.428], [8.381, 0.92, 13.739], [7.206, 4.048, 18.203], [3.49, 0.193, 9.74], [1.985, 2.461, 13.682], [8.415, 9.62, 14.135], [0.352, 2.241, 15.248], [1.922, 2.419, 16.491], [2.112, 6.642, 11.664], [4.434, 2.688, 14.484], [9.109, 7.568, 16.304], [8.895, 4.506, 14.347], [6.788, 1.375, 14.515]]}, "structure_after_r2SCAN": {"cell_angstrom": [10.5, 10.5, 29.0], "elements": "O Si O O O Si Si Si Si O O Si O O O O Si O O O O O O Si O Si O O O O O Si O O O O Si O O Si O O Si O Si Si O O O Si Si Si Si O Si Si O Si O O O Si Si O O O O O O O O O O Hf O O O Hf Hf Hf O O O Hf O O O O Hf Hf Hf Hf O Hf Hf O O O O O Hf Hf O O O Hf Hf Hf O O O O O O O Hf O O O O O O O Hf O O Hf Hf Hf O O Hf O O O O Hf O O O O O O Hf O O Dy Dy O Dy O Dy Dy Ti O O O O Ti O O O O Dy O", "tags": "100111011111110000011000110101110111101010111000010100011101000001110001222211122121211111112122112221212221222211121112211212122111221122112212111111111111111111111", "positions_angstrom": [[2.657, 10.576, 17.949], [4.524, 10.298, 5.766], [1.972, 4.996, 6.312], [5.177, 8.734, 9.625], [4.149, 1.695, 11.879], [6.184, 2.694, 14.924], [3.104, 3.962, 6.882], [3.632, 9.527, 13.025], [5.646, 8.477, 11.156], [0.813, 8.432, 10.291], [9.74, 2.339, 13.655], [1.451, 8.082, 11.731], [2.091, 3.564, 10.534], [7.556, 2.709, 9.995], [4.598, 0.019, 7.404], [3.506, 0.895, 5.102], [0.924, 6.164, 6.777], [7.426, 4.479, 6.159], [9.435, 8.549, 8.476], [3.576, 8.228, 13.954], [7.166, 8.462, 11.557], [1.912, 10.171, 6.707], [0.801, 6.593, 8.346], [9.848, 1.529, 6.11], [2.355, 9.421, 12.07], [3.82, 6.021, 11.85], [3.828, 8.836, 5.542], [7.889, 1.065, 11.969], [4.62, 3.964, 6.215], [3.595, 0.354, 14.025], [4.284, 5.006, 10.693], [10.368, 7.524, 9.337], [3.237, 8.404, 8.06], [5.994, 0.7, 10.203], [5.722, 2.466, 16.458], [5.433, 10.423, 17.868], [3.391, 7.734, 15.463], [7.57, 10.186, 7.359], [9.639, 2.932, 16.062], [2.565, 8.672, 6.586], [0.506, 7.811, 12.987], [9.697, 3.078, 6.516], [3.589, 1.873, 13.34], [9.68, 4.61, 12.045], [8.677, 5.785, 11.492], [2.15, 1.126, 5.985], [9.974, 0.565, 7.423], [9.91, 5.659, 6.393], [6.497, 2.114, 6.746], [3.452, 3.936, 9.803], [7.138, 0.727, 6.175], [7.522, 1.177, 10.415], [8.919, 4.444, 6.865], [8.658, 4.427, 8.483], [4.135, 9.626, 8.688], [7.355, 4.18, 9.398], [4.983, 7.133, 11.874], [4.5, 1.292, 10.35], [6.092, 4.233, 8.361], [5.004, 9.61, 12.215], [2.488, 2.455, 6.881], [8.942, 10.105, 8.241], [6.124, 3.7, 6.818], [1.508, 7.546, 6.103], [8.492, 1.073, 5.33], [7.386, 5.203, 10.659], [8.609, 0.274, 9.662], [9.501, 6.654, 10.395], [3.309, 4.565, 8.347], [6.03, 0.002, 5.23], [0.724, 1.404, 5.253], [4.386, 2.638, 9.53], [3.95, 2.865, 21.844], [5.7, 3.982, 22.126], [0.453, 5.392, 21.644], [5.693, 5.352, 23.595], [3.367, 5.161, 13.15], [7.246, 10.445, 19.503], [7.426, 5.443, 19.511], [7.452, 1.399, 23.235], [7.45, 0.142, 21.653], [1.825, 7.83, 15.953], [2.199, 10.602, 23.607], [6.047, 2.698, 18.454], [7.447, 8.116, 21.836], [6.323, 8.083, 15.708], [0.338, 9.588, 17.819], [4.007, 6.326, 15.751], [2.216, 8.574, 17.923], [4.025, 0.418, 19.589], [0.327, 5.538, 19.542], [2.156, 2.979, 18.43], [3.938, 5.392, 21.644], [9.291, 3.071, 17.977], [9.203, 3.98, 22.128], [9.196, 5.355, 23.596], [2.262, 1.605, 20.004], [5.65, 4.235, 19.9], [9.205, 10.603, 23.605], [5.7, 10.603, 23.608], [5.697, 9.233, 22.136], [4.076, 5.612, 19.291], [3.947, 0.141, 21.652], [2.224, 9.383, 20.007], [0.452, 2.865, 21.846], [3.943, 6.644, 23.229], [2.2, 3.983, 22.132], [0.702, 0.227, 19.544], [0.452, 0.143, 21.648], [0.446, 8.117, 21.839], [5.704, 2.545, 23.655], [2.192, 7.796, 23.659], [9.213, 4.152, 19.972], [3.704, 7.439, 18.626], [5.808, 1.446, 20.004], [3.951, 1.396, 23.235], [7.053, 3.953, 14.578], [8.994, 6.63, 19.27], [9.258, 9.747, 19.947], [2.203, 2.545, 23.662], [5.698, 7.793, 23.657], [3.499, 4.575, 17.762], [0.853, 7.202, 18.638], [7.445, 6.646, 23.224], [0.874, 4.434, 14.588], [7.443, 5.391, 21.64], [5.704, 8.314, 17.5], [9.198, 9.233, 22.132], [0.452, 1.394, 23.236], [10.777, 1.857, 18.498], [8.25, 6.332, 12.991], [9.427, 8.191, 18.01], [7.454, 2.866, 21.842], [9.193, 7.795, 23.656], [5.595, 9.354, 20.077], [2.206, 4.525, 19.959], [2.196, 9.233, 22.132], [3.945, 8.116, 21.845], [4.059, 2.136, 18.331], [0.477, 4.353, 17.987], [2.197, 5.353, 23.606], [9.201, 2.546, 23.662], [7.86, 1.623, 18.453], [0.446, 6.647, 23.229], [7.557, 8.932, 18.133], [0.712, 0.512, 15.115], [7.305, 8.129, 13.74], [1.328, 4.337, 12.322], [6.0, 6.542, 18.692], [3.986, 0.824, 16.413], [3.915, 8.944, 16.45], [10.654, 8.869, 14.839], [3.006, 4.494, 15.305], [8.471, 1.001, 13.616], [7.501, 4.177, 17.965], [3.494, 0.178, 9.741], [2.136, 2.508, 13.508], [8.773, 9.749, 13.981], [0.667, 2.253, 15.073], [2.222, 2.546, 16.324], [2.36, 6.719, 11.464], [4.585, 2.743, 14.317], [9.37, 7.709, 16.141], [9.118, 4.514, 14.257], [6.861, 1.297, 14.472]]}, "notes_on_the_results": {"known_limit": "Where our DFT code holds a lanthanide's 4f shell in the core, it uses pslibrary's PAW files with an added f projector. That projector was set by agreement with VASP, so a repeat in VASP isn't wholly independent. "}, "run_times": ["melt and quench of 2 cells with the learned potential PET-MAD, 64 runs (165 atoms): 1,990 to 5,839 s each on 4 vCPUs (AMD EPYC, Intel Xeon).", "r²SCAN relaxation in our DFT code, 128 runs (165 atoms): 114 to 1,464 s each on 16 vCPUs (AMD EPYC, Intel Xeon).", "HSE06 single point in our DFT code, 4 runs (165 atoms): 517 to 882 s each on 16 vCPUs (AMD EPYC)."]}